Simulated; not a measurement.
{"formula": "CaPt2Si", "space_group": "Pnma", "property": "Bader charges", "method": {"name": "r²SCAN, with Bader's analysis of the density", "program": "our DFT code", "known_error": "In our tests on over 100 crystals, our DFT code's and VASP's mean charges of an element differed by 0.01 e in the median, and by about 0.3 e at most, in perchlorates, where our DFT code's match a calculation with all the electrons."}, "notes": ["A Bader charge is not an oxidation state: in a salt it's usually smaller, and in an alloy it also counts how the atoms share the space.", "Our own script averages the atoms' charges, and gives any maximum of the density on a bond between two like atoms of a non-metal or metalloid to those atoms.", "Electrons between the atoms, as in an electride, count as an atom's unless the density has a maximum there.", "The values leave out spin–orbit coupling."], "values": {"mean_charges_e": {"Ca": 1.41, "Pt": -1.08, "Si": 0.75}, "mean_basin_volumes_Å3": {"Ca": 12.2, "Pt": 22.9, "Si": 12.0}}, "structure": {"cell": {"a": 7.37, "b": 6.885, "c": 5.514}, "sites": [["Ca", "4c", 0.0222, 0.25, 0.1258], ["Pt", "8d", 0.1697, 0.0528, 0.6042], ["Si", "4c", 0.3748, 0.25, 0.8741]], "relaxed_in": "r²SCAN", "starting_structure": "a calculated one from the Alexandria database"}, "ground_state": {"method": "r²SCAN", "program": "our DFT code", "energy_above_hull_meV_per_atom": 50, "magnetic_order": "none"}, "notes_on_the_results": {"notes": ["The remaining notes are on the crystal's structure and ground state.", "The crystal lies 50 meV per atom above another structure of this formula, one from our own calculations in space group Cmcm."]}, "run_times": {"this_property": ["Our DFT code, r²SCAN single point with Bader charges (16 atoms, 336 k-points): 27 s on 16 vCPUs (Intel Xeon)."]}}